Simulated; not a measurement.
{"formula": "LaRh3B2", "space_group": "P6/mmm", "property": "phonon-limited electrical resistivity", "method": {"name": "Harmonic phonons and their coupling to the electrons by linear response in r²SCAN, without spin–orbit coupling, and then the Boltzmann equation, whose result our own script scales to the converged plasma energy", "program": "dft", "known_error": "In our tests it gave 0.35 to 1.6 times the measured resistivities of 37 compounds, and typically 0.85 times."}, "notes": ["The mesh of phonons stands for a supercell 13 Å wide. The electrons' smearing of 0.4 eV, with which the phonons were calculated, can hide a weak charge-density wave. For the sums over the Fermi surface, the phonons and their coupling were interpolated onto a much denser mesh.", "The resistivity that is given without an axis is the inverse of the conductivity's mean over directions, the mean free path is a mean too, and the plasma energy a root mean square.", "In our tests on 20 superconductors, λ in r²SCAN was typically 1.5 times the value inferred from experiment."], "values": {"resistivity_300K_microohm_cm": 32, "resistivity_by_axis_300K_microohm_cm": {"a": 68, "c": 16}, "resistivity_rise_300K_percent_per_K": 0.37, "resistivity_77K_microohm_cm": 5.6, "resistivity_of_8nm_wire_along_best_of_three_axes_300K_microohm_cm": 18, "current_weighted_mean_free_path_300K_nm": 4.6, "drude_lifetime_300K_fs": 5.8, "electronic_thermal_conductivity_by_wiedemann_franz_300K_W_per_m_K": 23, "plasma_energy_eV": 5.2, "plasma_energy_by_axis_eV": {"a": 3.4, "c": 7.6}, "root_mean_square_fermi_speed_1e6_m_per_s": 0.53, "states_of_both_spins_at_fermi_level_per_eV_per_atom": 0.49, "electron_phonon_coupling_lambda": 0.83, "transport_electron_phonon_coupling": 0.88, "phonon_energy_below_which_half_of_the_transport_coupling_lies_meV": 11, "phonon_energy_below_which_half_of_the_resistivity_at_77K_lies_meV": 9.7}, "measured": ["Measured: electron–phonon coupling constant 0.43 (hexagonal kagome-layered structure, by McMillan's formula, heat capacity with McMillan formula)."], "structure": {"cell": {"a": 5.496, "c": 3.128}, "sites": [["La", "1a", 0, 0, 0], ["Rh", "3g", 0.5, 0, 0.5], ["B", "2c", "1/3", "2/3", 0]], "relaxed_in": "r²SCAN", "starting_structure": "a measured one from the Crystallography Open Database"}, "ground_state": {"method": "r²SCAN", "program": "dft", "energy_above_hull_meV_per_atom": 20, "magnetic_order": "none"}, "notes_on_the_results": {"notes": ["In μΩ cm, the resistivity is 1207 times the transport coupling, λ_tr, over the square of the plasma energy in eV, times 0.94 for how fully 300 K excites the phonons, and times 0.85 for the rest: the current favours the states that scatter least, and the bands change within kT of the Fermi level. The rise with temperature and the value at 77 K are by Ziman's formula, which at 77 K lay 10 to 80% above the full Boltzmann equation in our tests.", "The wire is a square one along c, the best of three directions at right angles, whose walls scatter every electron diffusely. Wires in other directions may differ: in our two tests on cubic metals, they gave up to 7% more in NiAl, and about twice as much in ReO₃.", "The mean free path isn't scaled to the converged plasma energy, and its convergence with the mesh for the Fermi surface wasn't checked. With an eighth of the points on the mesh for the Fermi surface, the resistivity comes out 1% higher, and the wire's differs by 1%. The full mesh's density of states is within 3% of the converged one. The phonons' own mesh wasn't refined. At q = (0.5, 0, 0) and q = (0.5, 0, 0.5) in the reciprocal axes of the cell that is given, where a distortion would double the primitive cell, the phonons are merely interpolated, so an instability there could be missed."]}, "run_times": {"this_property": ["r²SCAN single point, 2 runs (6 atoms): 4 s (200 k-points) and 8 s (1,296 k-points) on 4 vCPUs (Intel Xeon 6975P-C).", "r²SCAN relaxation (6 atoms, 588 k-points, 5 steps): 11 s on 4 vCPUs (Intel Xeon 6975P-C).", "r²SCAN DFPT electron–phonon coupling with its ground state, Boltzmann resistivity and Eliashberg equations (6 atoms, 972 k-points, 36-point q-mesh, 18,432-point fine k- and q-mesh): 5.3 min on 60 vCPUs (Intel Xeon).", "Together these used 5.3 vCPU-hours."]}}